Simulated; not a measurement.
{"formula": "MgFeRhO4", "space_group": "P4_122", "property": "lattice thermal conductivity", "of": {"temperature_K": 600}, "method": {"name": "the phonons' Boltzmann equation with three-phonon, four-phonon and isotope scattering but none by spins, and wave-like tunnelling between branches, on forces from r²SCAN+U", "program": "The DFT code, phono3py 4.13 and FourPhonon 1.3, with our own scripts for the force constants", "known_error": "In our test of r²SCAN near 300 K on 44 crystals that are bonded in three dimensions, it lay typically 13% above single crystals' measured values and 50% above polycrystals', and one in ten was off by a factor of 2. None of those was a metal or a magnet, or held hydrogen."}, "notes": ["The conductivity is a mean over directions, for the perfect lattice as it is at 0 K, whether or not that survives to this temperature.", "The force constants were fitted to the forces in 50 randomly displaced supercells, with Born charges found by perturbation theory with PBEsol+U, on the crystal as relaxed in that, with a U of 3.5 eV on Fe.", "The forces are those of the antiferromagnetic state that was calculated, at 0 K. Heat that the spins carry is left out, and so is their scattering of phonons. That scattering would lower the lattice's part, above all where the spins are disordered. In our test at 300 K, MnF₂, MnO and MnTe, and NiO and Fe₂O₃ with a U, came out at 0.7 to 1.4 times their measured conductivities, but Cr₂O₃ at 3.4 times.", "The strongest bonds set the cubic forces' share, which says little of a loosely held atom.", "The carriers' medians are weighted by the heat that each mode carries, and that of the free path needn't be the product of the other two. These medians follow whichever modes still carry the heat, so more scattering can raise them.", "Branches are counted from the lowest at each wavevector.", "The phonons' mesh has 245 wavevectors, and a listed mode's share of the heat is that of all its equivalent wavevectors together. The modes nearest Γ also stand for the longer waves that the mesh misses, so their shares, and those of the lowest frequencies, depend on the mesh.", "Tunnelling between branches is in the conductivity, and is left out of the shares of the heat and of the medians.", "The crystal is taken as perfectly ordered, and any mixing of its elements on one kind of site, as in a solid solution, would usually lower the conductivity, and greatly if their masses differ widely.", "An element's sites are numbered in the order in which the structure lists them.", "The heat capacity and the diffusivity too are the vibrations' alone.", "Wavevectors q are in the reciprocal axes of the conventional cell.", "The remaining notes are on the crystal's structure and ground state.", "In our tests on oxides, the gap in r²SCAN with a U missed measured ones by 0.5 eV on average, and was about as often too wide as too narrow.", "r²SCAN+U can choose the wrong magnetic order, or give one to a crystal that really has none."], "values": {"conductivity_W_per_m_K": 14, "conductivity_by_axis_W_per_m_K": {"a": 14, "b": 14, "c": 15}, "isotopically_pure_conductivity_W_per_m_K": 14, "conductivity_in_100_nm_grains_W_per_m_K": 7.6, "conductivity_by_axis_within_one_100_nm_grain_W_per_m_K": {"a": 7.3, "b": 7.3, "c": 8.2}, "frequency_below_which_heat_is_carried_in_100_nm_grains_cm-1": {"50%": 97, "90%": 202}, "percent_of_heat_by_the_lowest_three_branches_in_100_nm_grains": 65, "lattice_thermal_diffusivity_mm2_per_s": 4.0, "isochoric_heat_capacity_MJ_per_m3_K": 3.57, "heat_carriers": {"median_free_path_nm": 73, "median_speed_km_per_s": 3.7, "median_lifetime_ps": 18, "percent_of_heat_capacity_that_carries_half_the_heat": 0.57}, "frequency_below_which_heat_is_carried_cm-1": {"50%": 72, "90%": 141}, "percent_of_heat_by_frequency_cm-1": {"0 to 50": 26, "50 to 75": 25, "75 to 100": 21, "100 to 125": 15, "125 to 150": 4, "150 to 175": 2, "175 to 200": 1, "200 to 225": 1, "over 225": 4}, "percent_of_heat_by_branch": {"1": 24, "2": 35, "3": 21, "4": 7, "5": 4, "6": 1, "7 to 84": 9}, "modes_that_carry_the_most_heat": [{"branch": 2, "at": "q = (1/7, 0, 0)", "equivalent_wavevectors": 4, "frequency_cm-1": 30, "speed_km_per_s": 3.7, "lifetime_ps": 140, "percent_of_heat": 6.1}, {"branch": 3, "at": "q = (1/7, 0, 0)", "equivalent_wavevectors": 4, "frequency_cm-1": 58, "speed_km_per_s": 7.0, "lifetime_ps": 37, "percent_of_heat": 5.7}, {"branch": 3, "at": "q = (1/7, 0, 1/5)", "equivalent_wavevectors": 8, "frequency_cm-1": 81, "speed_km_per_s": 7.0, "lifetime_ps": 18, "percent_of_heat": 4.5}, {"branch": 2, "at": "q = (1/7, 1/7, 1/5)", "equivalent_wavevectors": 8, "frequency_cm-1": 51, "speed_km_per_s": 3.7, "lifetime_ps": 51, "percent_of_heat": 3.3}, {"branch": 1, "at": "q = (1/7, 1/7, 0)", "equivalent_wavevectors": 4, "frequency_cm-1": 42, "speed_km_per_s": 3.7, "lifetime_ps": 90, "percent_of_heat": 3.2}, {"branch": 2, "at": "q = (0, 0, 1/5)", "equivalent_wavevectors": 2, "frequency_cm-1": 30, "speed_km_per_s": 3.7, "lifetime_ps": 150, "percent_of_heat": 3.1}, {"branch": 2, "at": "q = (1/7, 1/7, 0)", "equivalent_wavevectors": 4, "frequency_cm-1": 42, "speed_km_per_s": 3.7, "lifetime_ps": 84, "percent_of_heat": 3.1}, {"branch": 1, "at": "q = (0, 0, 1/5)", "equivalent_wavevectors": 2, "frequency_cm-1": 29, "speed_km_per_s": 3.7, "lifetime_ps": 130, "percent_of_heat": 2.8}], "heat_capacity_weighted_anharmonic_linewidth_percent_of_frequency": 1.3, "cubic_forces_at_classical_thermal_displacements_percent_of_harmonic": 22, "four_phonon_percent_of_heat_carrying_phonons_scattering": 5, "tunnelling_percent_of_conductivity": 4}, "structure": {"cell": {"a": 5.952, "c": 8.44}, "sites": [["Mg", "4a", 0, 0.2451, 0], ["Fe", "4c", 0.2516, 0.2516, 0.375], ["Rh", "4b", 0.5, 0.2453, 0], ["O", "8d", 0.0089, 0.2531, 0.7544], ["O", "8d", 0.2523, 0.4859, 0.9916]], "relaxed_in": "r²SCAN+U (U = 2.5 eV on Fe)", "starting_structure": "a calculated one from the Open Quantum Materials Database"}, "ground_state": {"method": "r²SCAN+U", "program": "dft", "energy_above_hull_meV_per_atom": 0, "magnetic_order": "antiferromagnetic"}, "notes_on_the_results": {"notes": ["The conductivity would be 5% higher without four-phonon scattering, and unchanged in the relaxation-time approximation.", "Our own correction for the longest sound waves, which phono3py's mesh samples poorly, gives 16% of the conductivity.", "The grains' walls are taken to scatter every phonon. The conductivity in grains includes 0.64 W/(m K) of tunnelling, which was calculated again with the walls' scattering added to the modes' widths. The values by axis within one grain include tunnelling.", "Tunnelling isn't calculated again for the mean values without four-phonon scattering and with one isotope of each element, but is held at 0.64 W/(m K).", "By the fitted force constants, the lowest optical mode at Γ is 125 cm⁻¹, moving the atoms mostly perpendicular to c, with 47% of its kinetic energy on Rh, 31% on Fe and 19% on O; and the lowest mode of the waves that double the cell, at Z, is 72 cm⁻¹, moving the atoms mostly perpendicular to c, with 42% of its kinetic energy on Rh, 25% on O (13% on O2 and 12% on O1) and 24% on Fe. A mode can be low because its atoms are heavy, so these shares needn't show which atom is held most loosely.", "A separate calculation of its harmonic spectrum, by frozen waves, found no imaginary mode at its own wavevectors."]}, "run_times": {"this_property": ["Drawing of randomly displaced supercells: 3 s on 4 vCPUs (Intel Xeon).", "r²SCAN+U single point, 54 runs (spin-polarised): from 15 s (84 atoms, 2×2×2 k-mesh) to 3.6 min (140 atoms, 12 k-points) on 16 vCPUs, summing to 55 min.", "PBEsol+U single point (28 atoms, 36 k-points, spin-polarised): 31 s on 4 vCPUs (Intel Xeon).", "PBEsol+U single point, 2 runs (28 atoms, spin-polarised): 23 s (150 k-points) and 36 s (256 k-points) on 16 vCPUs (Intel Xeon).", "PBEsol+U relaxation (28 atoms, 64 k-points, spin-polarised, 5 steps): 29 s on 16 vCPUs (Intel Xeon).", "PBEsol+U single point with band energies, 3 runs (28 atoms, 150 k-points, spin-polarised): from 33 s (bands at 7 k-points) to 67 s (bands at 103 k-points) on 16 vCPUs (Intel Xeon), summing to 2.3 min.", "PBEsol+U DFPT permittivity and Born charges with their ground state (28 atoms, 72 k-points, further k-points of its own for the field's response, spin-polarised): 56 s on 16 vCPUs (AMD EPYC).", "phono3py and FourPhonon, phonon Boltzmann transport with three-phonon scattering and randomly sampled four-phonon processes, after a fit of force constants to given forces (28 atoms, 245 three-phonon q-points): 3.7 min on 16 vCPUs (AMD EPYC).", "Together these used 17 vCPU-hours."]}}